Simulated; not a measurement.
{"formula": "SnICl", "space_group": "Pnma", "property": "band gap", "method": {"name": "HSE06, without phonons or spin–orbit coupling, but for the values that name the coupling", "program": "dft", "known_error": "In our tests on 31 oxides and halides of Zn, Cd, Ga, In, Ge, Sn or Sb, HSE06's gap was nearly always narrower than the measured one, by 0.55 eV on average."}, "notes": ["HSE06's band edges were sought on its k-mesh, at points where the ground state's bands lie at or near their edges, and where its own levels pointed to a narrower gap. So a place that symmetry doesn't fix is usually taken from those bands, and is only rough.", "The change that spin–orbit coupling makes to the gap is from HSE06 made self-consistent with it.", "Coordinates of k are in the reciprocal axes of the conventional cell."], "values": {"band_gap_eV": 3.15, "gap_type": "direct", "valence_top_at": "near k = (0.16, 0, 0.42)", "conduction_bottom_at": "near k = (0.16, 0, 0.42)", "least_direct_gap_eV": 3.15, "band_gap_with_spin_orbit_eV": 2.97, "gap_type_with_spin_orbit": "indirect, but nearly direct", "least_direct_gap_with_spin_orbit_eV": 2.98}, "structure": {"cell": {"a": 8.525, "b": 4.384, "c": 10.139}, "sites": [["Sn", "4c", 0.1422, 0.25, 0.1489], ["I", "4c", 0.4901, 0.25, 0.83], ["Cl", "4c", 0.357, 0.25, 0.4466]], "relaxed_in": "r²SCAN+rVV10", "starting_structure": "a calculated one from the Materials Project"}, "ground_state": {"method": "r²SCAN+rVV10", "program": "dft", "energy_above_hull_meV_per_atom": 0, "band_gap_eV": 2.72, "band_gap_with_spin_orbit_eV": 2.57, "magnetic_order": "none"}, "run_times": {"this_property": ["HSE06 single point with band energies, 2 runs (12 atoms): 17 s (12 k-points, bands at 4 k-points) and 30 s (32 k-points, bands at 6 k-points) on 16 vCPUs (AMD EPYC).", "HSE06+SOC single point with band energies (12 atoms, 12 k-points, bands at 4 k-points): 96 s on 32 vCPUs (AMD EPYC).", "Together these used 64 vCPU-minutes."]}}